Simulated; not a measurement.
{"formula": "C20H13BrO5", "space_group": "P-1", "property": "effective masses", "method": {"name": "r²SCAN+rVV10 without spin–orbit coupling or phonons, as the bare bands' conductivity masses, averaged over each edge's carriers at 300 K", "program": "The DFT code and BoltzTraP2 26.3.1"}, "notes": ["A carrier's mass is the harmonic mean over directions.", "The distance to the next band is the least at one k-point, among the states within 0.1 eV of the edge.", "A density-of-states mass gives the effective density of states at 300 K, and can lie under the conductivity mass where a band isn't parabolic.", "Values are capped at 50 mₑ. A heavier mass is only rough, and the interpolation's noise can make it far too light.", "Coordinates of k are in the reciprocal axes of the conventional cell."], "caution": "Some of these results are doubtful; see the notes after them.", "structure": {"cell": {"a": 7.477, "b": 10.013, "c": 10.597, "alpha": 76.6, "beta": 81.07, "gamma": 83.89}, "sites": [["C", "2i", 0.0075, 0.1923, 0.1708], ["C", "2i", 0.0148, 0.6647, 0.8672], ["C", "2i", 0.0557, 0.8992, 0.2387], ["C", "2i", 0.0591, 0.0263, 0.6689], ["C", "2i", 0.0665, 0.7461, 0.2742], ["C", "2i", 0.0733, 0.875, 0.706], ["C", "2i", 0.1153, 0.5893, 0.7824], ["C", "2i", 0.1168, 0.1154, 0.0785], ["C", "2i", 0.151, 0.9623, 0.1236], ["C", "2i", 0.1719, 0.799, 0.6205], ["C", "2i", 0.1926, 0.6567, 0.6589], ["C", "2i", 0.2424, 0.4612, 0.3931], ["C", "2i", 0.2599, 0.6816, 0.2459], ["C", "2i", 0.2776, 0.8795, 0.0455], ["C", "2i", 0.3308, 0.7424, 0.1042], ["C", "2i", 0.3498, 0.9307, 0.9146], ["C", "2i", 0.4529, 0.6629, 0.0346], ["C", "2i", 0.457, 0.2919, 0.683], ["C", "2i", 0.4698, 0.8478, 0.8471], ["C", "2i", 0.4772, 0.2862, 0.0949], ["H", "2i", 0.0493, 0.3851, 0.0372], ["H", "2i", 0.1308, 0.478, 0.8106], ["H", "2i", 0.131, 0.5068, 0.4522], ["H", "2i", 0.2108, 0.3589, 0.3885], ["H", "2i", 0.2323, 0.8518, 0.5249], ["H", "2i", 0.2683, 0.5986, 0.5912], ["H", "2i", 0.311, 0.0346, 0.8668], ["H", "2i", 0.3667, 0.4529, 0.4376], ["H", "2i", 0.3823, 0.3494, 0.1488], ["H", "2i", 0.4004, 0.235, 0.779], ["H", "2i", 0.4117, 0.2515, 0.6075], ["H", "2i", 0.41, 0.4005, 0.6733], ["H", "2i", 0.4944, 0.5595, 0.0833], ["O", "2i", 0.0638, 0.3199, 0.6827], ["O", "2i", 0.1344, 0.0893, 0.5645], ["O", "2i", 0.1743, 0.1765, 0.9681], ["O", "2i", 0.2688, 0.5392, 0.2611], ["O", "2i", 0.3491, 0.7246, 0.3363], ["Br", "2i", 0.4296, 0.0821, 0.3285]], "relaxed_in": "r²SCAN+rVV10", "starting_structure": "a measured one from the Crystallography Open Database"}, "values": {"electron_mass_mₑ": 10, "electron_masses_by_direction_mₑ": {"along a": 4.5, "at 8° from c": 15, "normal to the ac plane": "over 50"}, "electron_density_of_states_mass_mₑ": 7.4, "effective_density_of_conduction_states_at_300_K_per_cm3": 5e+20, "conduction_bottom_at": "zone-boundary point k = (0.5, 0.5, 0.5)", "distance_to_the_next_conduction_band_eV": 0.2, "hole_mass_mₑ": 7.6, "hole_masses_by_direction_mₑ": {"at 25° from [10−1]": 4.4, "at 12° from [111]": 9.0, "at 12° from [1−11]": 17}, "hole_density_of_states_mass_mₑ": 5.7, "effective_density_of_valence_states_at_300_K_per_cm3": 3.4e+20, "valence_top_at": "zone-boundary point k = (0, 0.5, 0.5)", "distance_to_the_next_valence_band_eV": 0.0}, "ground_state": {"method": "r²SCAN+rVV10", "program": "dft", "energy_above_hull_meV_per_atom": 295, "magnetic_order": "none"}, "notes_on_the_results": {"notes": ["Electrons, whose edge lies at the zone-boundary point k = (0.5, 0.5, 0.5): 4.55 mₑ along a, 14.9 at 8° from c and 2100 normal to the ac plane, with a harmonic mean of 10.4. Their density-of-states mass, with all bands and valleys, is 7.36 mₑ. At the edge's own wavevector, the next band lies 0.39 eV higher. Among the states within 0.1 eV of the edge, that vertical distance falls to about 0.20 eV.", "The gap of these bands, 1.22 eV, is well under HSE06's with spin–orbit coupling, 2.21, so their edges may be other states than the real ones, or have other shapes.", "The remaining notes are on the crystal's structure and ground state.", "Its volume ends 7% smaller than in the measured structure from which it began. The calculation leaves out thermal and zero-point expansion.", "In our tests on crystals of molecules, so narrow a gap in r²SCAN+rVV10 was typically 25 to 40% narrower than HSE06's, which may itself be too narrow."], "on_the_method": {"known_error": "We have no test on crystals of molecules or on bands as narrow as its electrons' and holes', whose masses depend strongly on the functional, and whose real carriers often hop as small polarons."}}, "run_times": {"this_property": ["r²SCAN+rVV10 single point with band energies, 4 runs (78 atoms, 12 k-points): from 20 s (bands at 42 k-points) to 74 s (bands at 320 k-points) on 16 vCPUs (AMD EPYC), summing to 3.5 min.", "BoltzTraP2, band interpolation and Boltzmann transport (78 atoms, 6 bands, 292 irreducible k-points): 3 s on 4 vCPUs (AMD EPYC).", "Together these used 56 vCPU-minutes."]}}